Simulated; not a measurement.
{"material": "amorphous Sb₃₀Ge₆Se₅₇Te₇", "family": "selector and phase-change alloys", "design": {"base": "Se", "second": "Te", "second_percent": 7, "third": "Sb", "third_percent": 30, "fourth": "Ge", "fourth_percent": 6}, "nominal_atomic_percent": {"Ge": 6.0, "Sb": 30.0, "Se": 57.0, "Te": 7.0}, "method": "One cell of this glass, which learned potentials quenched from the melt and DFT then relaxed. One cell's values scatter about the glass's. The melts were cooled under a load, which was chosen to bring six trial glasses near their measured densities. So fast a quench leaves more disorder than a real glass has, and the composition may really crystallise or unmix. VASP then calculated the cells in r²SCAN+rVV10 at one k-point, without spin. A cell counts as relaxed if no force is over 0.15 eV/Å. A learned potential proposes how the ions follow a strain or a field, and directions in which it slides are pinned. That can leave one cell's modulus a fifth too high. The moduli are Voigt's averages, an upper bound. Neighbours are counted within 0.4 Å of the sum of their covalent radii but not across four-membered rings, and their means are over the atoms. The mean bond length averages each kind of bond's median. The formation energy is from the elements' crystals and molecules, whose runs had their own cutoff and k-meshes, with no correction. The electrons' responses are plain r²SCAN's. The spectrum is of independent electrons on a finer mesh, with the empty bands raised by HSE06's shift. Tauc's line is fitted where α is 100,000 to 400,000 per cm. The index is at 1550 nm, from that spectrum alone. The index leaves out the defects' absorption, below the Tauc gap or under 0.25 eV in r²SCAN. A nearly gapless cell's index can be a fifth from the others'.", "check_against_measurements": {"summary": "Against measurements on chalcogenide films and glasses, this method's mean error, and its root-mean-square error in a change, were: density 3% low and 4% (32 cases, and 1 with no value); Young's modulus 14% low and 20% (32 cases); index 7% high and 11% (18 cases); dielectric constant κ 4% high and 24% (8 cases, and 2 with no value); Tauc gap 22% low and 29% (27 cases). Over amorphous materials of all sorts, they were 1% high and 2% for 50 bond lengths, and 1% high and 13% for 53 coordination numbers. Between like materials the Tauc gap did no better than predicting no change. There were too few cases to judge dielectric constant κ. No formation energy or thermal conductivity was compared.", "properties": {"density": {"bar": "met", "least_change_taken_as_resolved": "10%"}, "Young's modulus": {"bar": "missed, with an error in a change of 20%, against a bar of 13% and 44% for predicting no change", "least_change_taken_as_resolved": "22%"}, "refractive index": {"bar": "missed, with an error in a change of 11%, against a bar of 3.5% and 22% for predicting no change", "least_change_taken_as_resolved": "13%"}, "mean bond length": {"bar": "missed, with an error in a change of 2.7% among films, against a bar of 2% and 22% for predicting no change", "least_change_taken_as_resolved": "4%"}, "mean coordination number": {"bar": "missed, with an error in a change of 13% (15% among films), against a bar of 10% and 69% for predicting no change", "least_change_taken_as_resolved": "17%"}}, "failed": {"Tauc gap, between like materials": "an error in a change of 29%, against a bar of 9% and 24% for predicting no change"}}, "atoms_in_the_cell": {"Ge": 6, "Sb": 30, "Se": 57, "Te": 7}, "density_g_per_cm3": 4.976, "youngs_modulus_gpa": 16.961, "mean_coordination": 2.48, "mean_bond_length_angstrom": 2.599, "formation_energy_ev_per_atom": -0.161, "bulk_modulus_gpa": 14.172, "shear_modulus_gpa": 6.521, "failures": [], "structure_from_the_learned_potential": {"cubic_cell_side_angstrom": 14.601, "positions_angstrom": {"Ge": [[8.401, 10.832, 11.29], [0.846, 3.511, 6.203], [4.475, 2.259, 9.955], [12.56, 8.616, 7.985], [12.139, 9.006, 0.645], [6.492, 11.705, 14.5]], "Sb": [[13.252, 9.084, 4.307], [5.603, 4.981, 5.082], [6.457, 4.485, 0.74], [3.116, 10.608, 7.337], [1.859, 11.78, 3.722], [6.877, 12.957, 3.777], [3.708, 13.598, 9.611], [3.192, 6.62, 10.536], [10.163, 6.473, 1.777], [0.507, 7.685, 13.386], [4.378, 8.218, 0.686], [12.127, 5.222, 12.813], [11.01, 8.56, 11.127], [9.368, 2.742, 4.868], [2.666, 8.182, 4.321], [10.826, 13.539, 10.273], [5.942, 8.191, 8.227], [14.263, 1.53, 3.561], [11.044, 2.46, 0.597], [13.677, 5.437, 8.408], [5.707, 1.717, 3.126], [8.422, 0.222, 14.168], [8.666, 11.542, 6.637], [14.414, 14.001, 8.546], [7.358, 3.718, 8.352], [8.8, 9.698, 3.364], [11.683, 1.736, 7.545], [9.369, 2.891, 11.473], [0.98, 13.713, 0.808], [14.288, 13.204, 12.077]], "Se": [[11.667, 9.904, 6.221], [8.056, 0.59, 2.941], [0.826, 1.149, 5.858], [6.972, 13.472, 6.287], [10.24, 3.913, 7.085], [13.289, 4.427, 5.949], [12.588, 10.104, 9.81], [14.29, 6.1, 11.52], [1.709, 1.285, 1.949], [7.295, 9.618, 5.5], [5.35, 10.778, 8.599], [10.834, 0.649, 5.379], [13.493, 13.646, 3.418], [5.604, 2.391, 5.616], [12.324, 10.62, 2.387], [13.449, 9.727, 13.368], [1.653, 14.533, 13.056], [3.125, 4.689, 12.395], [8.161, 4.994, 10.444], [2.994, 13.266, 7.162], [8.7, 8.933, 9.921], [11.757, 3.623, 10.792], [11.142, 6.882, 8.644], [4.01, 3.796, 1.432], [4.492, 14.082, 3.479], [5.726, 10.36, 1.657], [6.344, 10.472, 12.483], [9.871, 8.659, 0.154], [1.483, 4.139, 8.333], [9.702, 1.029, 9.101], [9.462, 4.174, 13.937], [2.344, 1.233, 9.824], [5.189, 13.724, 14.53], [3.716, 7.503, 7.156], [7.518, 5.741, 6.696], [2.469, 8.708, 12.103], [5.895, 0.596, 9.1], [13.283, 3.376, 14.303], [8.71, 12.388, 0.39], [12.79, 6.81, 1.261], [7.445, 4.926, 3.137], [10.339, 7.675, 4.098], [8.28, 12.755, 9.934], [2.361, 4.109, 4.419], [9.886, 11.92, 4.31], [0.09, 7.679, 7.526], [0.142, 11.007, 5.478], [10.454, 10.909, 12.434], [0.927, 12.111, 10.058], [4.016, 10.669, 4.841], [4.821, 7.414, 3.127], [6.436, 6.846, 14.345], [13.43, 0.639, 10.706], [5.601, 7.423, 10.726], [12.116, 13.086, 7.821], [4.715, 4.231, 8.712], [10.666, 0.299, 12.902]], "Te": [[12.736, 14.078, 0.982], [4.963, 2.597, 12.519], [2.313, 5.416, 0.438], [6.197, 14.44, 12.245], [1.506, 9.531, 2.02], [1.007, 5.861, 3.17], [11.35, 3.898, 3.133]]}}, "structure_relaxed_by_dft": {"cubic_cell_side_angstrom": 14.681, "positions_angstrom": {"Ge": [[8.464, 10.837, 11.511], [0.823, 3.604, 5.967], [4.53, 2.294, 9.971], [12.661, 8.681, 8.101], [12.165, 9.14, 0.696], [6.503, 11.872, 0.03]], "Sb": [[13.305, 9.241, 4.447], [5.565, 5.05, 5.171], [6.49, 4.675, 0.659], [3.224, 10.554, 7.427], [1.798, 11.95, 3.904], [6.966, 13.073, 3.846], [3.75, 13.707, 9.673], [3.085, 6.713, 10.559], [10.085, 6.331, 2.191], [0.426, 7.68, 13.535], [4.35, 8.411, 0.72], [12.179, 5.118, 12.961], [11.094, 8.251, 11.068], [9.352, 2.895, 5.058], [2.555, 8.182, 4.282], [11.133, 13.607, 10.165], [6.045, 8.133, 8.371], [14.389, 1.536, 3.311], [11.387, 2.062, 0.365], [13.99, 5.408, 8.409], [5.731, 1.752, 3.125], [8.371, 0.317, 14.333], [8.3, 11.322, 6.823], [14.611, 14.004, 8.41], [7.437, 3.756, 8.476], [8.911, 9.622, 3.514], [11.841, 1.796, 7.567], [9.408, 2.88, 11.551], [1.467, 13.714, 0.677], [14.46, 13.403, 12.045]], "Se": [[11.669, 9.927, 6.384], [8.136, 0.679, 3.109], [0.757, 1.226, 5.681], [6.978, 13.495, 6.384], [10.339, 3.942, 7.288], [13.316, 4.519, 5.996], [12.6, 10.074, 10.021], [14.177, 6.281, 11.582], [1.829, 1.318, 1.802], [7.055, 9.536, 5.352], [5.55, 10.769, 8.572], [10.976, 0.867, 5.326], [13.537, 13.753, 3.255], [5.477, 2.463, 5.61], [12.068, 10.634, 2.554], [13.654, 9.878, 13.673], [1.839, 14.623, 12.958], [2.957, 4.624, 12.272], [8.206, 5.044, 10.59], [3.117, 13.269, 7.235], [8.696, 8.907, 10.175], [11.792, 3.655, 10.855], [11.216, 6.915, 8.737], [4.081, 3.861, 1.273], [4.562, 14.185, 3.526], [5.744, 10.493, 1.762], [6.381, 10.625, 12.676], [9.911, 9.19, 14.465], [1.703, 4.323, 8.008], [9.874, 0.941, 9.099], [9.635, 3.854, 14.09], [2.397, 1.288, 9.711], [5.233, 13.925, 0.003], [3.807, 7.581, 7.245], [7.594, 5.684, 6.704], [2.364, 8.703, 12.202], [5.984, 0.598, 9.209], [13.531, 3.246, 14.24], [8.718, 12.564, 0.498], [12.621, 6.918, 1.322], [7.359, 4.838, 3.155], [10.346, 7.576, 4.441], [8.537, 12.767, 10.166], [2.217, 4.131, 4.074], [9.765, 11.825, 4.613], [0.125, 7.782, 7.632], [0.009, 11.202, 5.612], [10.525, 10.775, 12.796], [0.985, 12.21, 10.056], [3.92, 10.711, 4.889], [4.721, 7.436, 3.089], [6.393, 7.066, 14.444], [13.646, 0.674, 10.534], [5.467, 7.539, 10.872], [12.23, 13.135, 7.784], [4.803, 4.298, 8.77], [10.694, 0.307, 13.06]], "Te": [[13.276, 13.796, 0.708], [4.895, 2.649, 12.555], [2.375, 5.441, 0.201], [6.273, 14.577, 12.341], [1.338, 9.711, 2.19], [0.94, 6.02, 2.931], [11.24, 3.968, 3.151]]}}, "run_times": ["melt and quench on a learned NEP in LAMMPS, and an anneal on PET-MAD-S 1.6, 6 runs (100 atoms): 987 to 1,271 s each on 4 vCPUs (AMD EPYC).", "r²SCAN+rVV10 relaxation in VASP, 6 runs (100 atoms): 699 to 1,761 s each on 16 vCPUs (AMD EPYC).", "r²SCAN response to a field in VASP, 3 runs (100 atoms): 1,419 to 2,995 s each on 16 vCPUs (AMD EPYC, Intel Xeon).", "r²SCAN+rVV10 force constants in VASP, 3 runs (100 atoms): 417 to 3,142 s each on 16 vCPUs (AMD EPYC).", "r²SCAN+rVV10 elastic constants in VASP, 6 runs (100 atoms): 839 to 1,267 s each on 16 vCPUs (AMD EPYC).", "HSE06 levels in VASP, 4 runs (100 atoms): 153 to 339 s each on 16 vCPUs (AMD EPYC, Intel Xeon).", "r²SCAN optical spectrum in VASP, 4 runs (100 atoms): 581 to 769 s each on 16 vCPUs (AMD EPYC).", "r²SCAN response to a field in VASP, with no result: 136 s on 16 vCPUs (AMD EPYC)."]}